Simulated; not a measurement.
{"formula": "C12H12CdCl2N2O2", "space_group": "P-1", "property": "point defect", "of": {"defect": "O vacancy"}, "method": {"name": "DD-RSH-CAM supercell at one k-point, with the atoms held where r²SCAN+rVV10 left them after a search in PBEsol, and corrected for its size", "program": "VASP 6.6.1, with our DFT code for the band gap and the permittivities, and pydefect 0.10.1 for the correction", "known_error": "Seven anion vacancies' levels were 0.2 eV from measured ones on average."}, "notes": ["Charges from +2 to −2 were calculated, in a supercell of 124 atoms whose images lie 10.4 Å apart. There, at one mean-value k-point, away from Γ, VASP relaxed 13 defect structures with PBEsol, and then, with r²SCAN+rVV10, the best at each charge that the defect held. A relaxation stops, often at its first step in the second functional, once it is predicted to gain under 4 meV more in the first or 8 meV in the second, and that gain is counted. One that runs out of steps may have up to 50 meV left. The size correction (after Kumagai and Oba) uses a static permittivity of 3.9 to 5.6 by axis.", "Only the nearest neighbours are listed, so longer bonds may be left out.", "In our tests on nine oxides of Zn, Cd or main-group metals, DD-RSH-CAM's gap was always wider than the measured one, by 0.7 eV on average. So this gap may be too wide, and levels may lie nearer one edge or both than is given.", "The remaining notes are on the crystal's structure and ground state.", "The gap in r²SCAN+rVV10 is typically 20 to 30% too narrow, by our tests."], "caution": "Some of these results are doubtful; see the notes after them.", "values": {"host_band_gap_eV": 4.96, "stable_charges": [0], "transition_levels": []}, "structure": {"cell": {"a": 3.853, "b": 7.893, "c": 9.94, "alpha": 84.09, "beta": 82.65, "gamma": 83.68}, "sites": [["N", "2i", 0.0152, 0.2154, 0.8044], ["H", "2i", 0.0288, 0.6018, 0.0533], ["H", "2i", 0.0793, 0.9075, 0.6972], ["H", "2i", 0.1955, 0.5969, 0.766], ["H", "2i", 0.184, 0.41, 0.3173], ["H", "2i", 0.4068, 0.6062, 0.1332], ["H", "2i", 0.3437, 0.7023, 0.5309], ["Cd", "1a", 0, 0, 0], ["C", "2i", 0.0201, 0.5129, 0.7345], ["C", "2i", 0.1206, 0.6152, 0.1507], ["C", "2i", 0.1922, 0.2409, 0.6866], ["C", "2i", 0.2687, 0.9464, 0.6127], ["C", "2i", 0.3564, 0.1147, 0.5943], ["C", "2i", 0.4128, 0.8327, 0.519], ["O", "2i", 0.2223, 0.4048, 0.6365], ["Cl", "2i", 0.4186, 0.178, 0.1001]], "relaxed_in": "r²SCAN+rVV10", "starting_structure": "a measured one from the Crystallography Open Database"}, "ground_state": {"method": "r²SCAN+rVV10", "program": "our DFT code", "energy_above_hull_meV_per_atom": 215, "magnetic_order": "none"}, "notes_on_the_results": {"notes": ["VASP then ran DD-RSH-CAM on one of the defect's structures and on the perfect cell, with the atoms held. Those are the states that were stable in r²SCAN or might become so, and the hybrid hasn't tested any other charge. The valence-band top is the perfect cell's highest level, moved by r²SCAN's step from its k-point to the true top, and the gap of 5.0 eV is DD-RSH-CAM's by our DFT code. DD-RSH-CAM's share of exact exchange falls from 100% at short range to 31% at long range, which is the inverse of the crystal's electronic permittivity, and is half way between at 0.4 Å.", "The defect is neutral at every Fermi level, with no level found in the gap. No positive state was found to be stable in the gap. No negative state was found to be stable in the gap.", "Counting from the valence-band top, the study from r²SCAN+rVV10's energies, in HSE06's gap of 3.6 eV, has no level in the gap.", "At a charge of 0, one H atom nearby moves 1.3 Å towards the site, and then has 1 C at 1.09 Å, while one other H atom moves 1.3 Å towards the site, and two C have formed a bond of 1.50 Å.", "At a charge of 0, DD-RSH-CAM leaves a force of 1.0 eV/Å, net of any in the perfect cell, on an atom, so that state might gain up to some tenths of an eV by relaxing."]}, "run_times": {"this_property": ["Our DFT code, r²SCAN DFPT permittivity and Born charges with their ground state (31 atoms, 36 k-points, further k-points of its own for the field's response): 38 s on 16 vCPUs (Intel Xeon).", "Our DFT code, RPA@r²SCAN dielectric matrix at one q-point with its ground state (31 atoms, 2 k-points, 1,238 empty bands, 150 eV screening cutoff): 28 s on 16 vCPUs (Intel Xeon).", "Our DFT code, DD-RSH-CAM single point (31 atoms, 36 k-points): 3.5 min on 16 vCPUs (Intel Xeon).", "Our DFT code, DD-RSH-CAM's screened stand-in single point with band energies (31 atoms, 36 k-points, bands at 2 k-points): 3.4 min on 16 vCPUs (Intel Xeon).", "Our DFT code, r²SCAN single point, 2 runs (31 atoms): 6 s (36 k-points) and 13 s (144 k-points) on 16 vCPUs (AMD EPYC).", "Our DFT code, r²SCAN single point with band energies, 3 runs (31 atoms, 36 k-points): from 7 s (bands at 15 k-points) to 15 s (bands at 129 k-points) on 16 vCPUs (AMD EPYC), summing to 31 s.", "Our DFT code, HSE06 single point with band energies (31 atoms, 36 k-points, bands at 2 k-points): 2.0 min on 16 vCPUs (AMD EPYC).", "Our DFT code, r²SCAN single point with band energies (31 atoms, 64 k-points, bands at 4 k-points): 9 s on 16 vCPUs (AMD EPYC).", "Our DFT code, r²SCAN DFPT Γ-point phonons, permittivity and Born charges with their ground state (31 atoms, 36 k-points, further k-points of its own for the field's response): 54 s on 16 vCPUs (AMD EPYC).", "pydefect, finite-size charge corrections, 10 runs: 2 to 3 s each on 4 vCPUs (AMD EPYC), summing to 24 s.", "Its runs, timed or not, include those on the perfect crystal, and the semilocal search for the defect's structures."]}}